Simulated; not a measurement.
{"formula": "PtF4", "space_group": "Fdd2", "property": "surface energy and band edges", "of": {"face": "(1 1 1)", "terminations": ["half a plane of F, with F at 0.12 Å and 2 F at 0.43 Å beneath it as cut", "half a plane of F, with 2 F at 1.83 Å beneath it as cut"]}, "method": {"name": "r²SCAN on a slab", "program": "dft"}, "notes": ["The cut leaves half of one plane on each side, and a face that ends in a whole plane can have very different values.", "The cut breaks 3.4 Pt–F (1.97 to 2.04 Å) bonds per nm², for the two new faces together.", "The slab's two sides differ, so its energy and stress are their means, and any pair of numbers is in the order of the terminations.", "The slab is bare and stoichiometric. A learned potential (PET-OMat) chose its cut.", "The values leave out spin–orbit coupling.", "The remaining notes are on the crystal's structure and ground state.", "In our tests on compounds of Rh, Ir, Pd, Pt or Au with oxygen or a halogen, the gap in r²SCAN was typically 30 to 50% narrower than HSE06's, which may itself be too wide.", "With spin–orbit coupling a gap in r²SCAN is usually too narrow, so it needn't be nearer the real one than the gap without."], "caution": "Some of these results are doubtful; see the notes after them.", "structure": {"cell": {"a": 9.289, "b": 9.564, "c": 5.739}, "sites": [["Pt", "8a", 0, 0, 0], ["F", "16b", 0.1181, 0.0858, 0.7768], ["F", "16b", 0.1199, 0.0878, 0.2601]], "relaxed_in": "r²SCAN", "starting_structure": "a measured one from the Crystallography Open Database", "slab": {"atoms": 100, "thickness_A": 21.7, "surface_cell": {"a": 6.67, "b": 8.8, "gamma": 88.7}}}, "values": {"mean_surface_energy_J_per_m2": null, "ionisation_energy_eV": null, "electron_affinity_eV": null}, "ground_state": {"method": "r²SCAN", "program": "dft", "energy_above_hull_meV_per_atom": 0, "magnetic_order": "none"}, "notes_on_the_results": {"notes": ["As cut, the slab has an electric field inside, from a polar cut or from charge that passes between its sides, and it wasn't relaxed. Another termination of this face needn't have one. Such a field tilts a slab's levels, and makes its energy depend on its thickness. So its figures are unreliable, and none is given as a value."], "on_the_method": {"known_error": "None applies, since it gives no value."}}, "run_times": {"this_property": ["The learned potential PET-OMat, first guess at the structure, which DFT may not use (10 atoms): 9 s on 4 vCPUs (Intel Xeon).", "The learned potential PET-OMat, screening and relaxations of candidate slabs, 6 runs (at most 128 atoms): from 69 s (1 face) to 12 min (13 faces) on 16 vCPUs, summing to 23 min.", "r²SCAN single point, 24 runs: from 20 s (60 atoms, 6 k-points, cell with vacuum) to 8.7 min (100 atoms, 63 k-points, cell with vacuum) on 16 vCPUs (AMD EPYC), summing to 46 min.", "r²SCAN single point, 8 runs: from 9 s (10 atoms, 96 k-points) to 44 s (20 atoms, 160 k-points) on 4 vCPUs (AMD EPYC), summing to 2.5 min.", "r²SCAN relaxation in a fixed cell, 2 runs (cell with vacuum): 42 s (60 atoms, 6 k-points, 7 steps) and 3.2 min (100 atoms, 12 k-points, 8 steps) on 16 vCPUs (AMD EPYC).", "r²SCAN single point with band energies (100 atoms, 20 k-points, bands at 22 k-points, cell with vacuum): 3.9 min on 16 vCPUs (AMD EPYC).", "r²SCAN single point with band energies, 2 runs (10 atoms, bands at 1 k-point): 8 s (4×4×4 k-mesh) and 9 s (105 k-points) on 4 vCPUs (AMD EPYC).", "HSE06 single point with band energies (10 atoms, 105 k-points, bands at 3 k-points): 31 s on 16 vCPUs (AMD EPYC).", "HSE06 single point (60 atoms, 6 k-points, cell with vacuum): 25 min on 16 vCPUs (AMD EPYC).", "Together these used 28 vCPU-hours.", "These runs were for 8 cuts of its faces together."]}}